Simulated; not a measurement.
{"formula": "Li5FeF8", "space_group": "Cmmm", "property": "effective masses", "method": {"name": "r²SCAN+U without spin–orbit coupling or phonons, as the bare bands' conductivity masses, averaged over each edge's carriers at 300 K", "program": "The DFT code and BoltzTraP2 26.3.1"}, "notes": ["A carrier's mass is the harmonic mean over directions.", "The distance to the next band is the least at one k-point, among the states within 0.1 eV of the edge.", "The masses are averaged over magnetic domains.", "The moments are held in their order, which a real crystal may have lost at 300 K. Another order, even of nearly the same energy, can halve or double a heavy mass.", "Values are capped at 50 mₑ. A heavier mass is only rough, and the interpolation's noise can make it far too light.", "These masses can depend strongly on the U, and with the same U two codes differed by a quarter in one of our tests. Real carriers in such a crystal may hop as small polarons, which are left out.", "The remaining notes are on the crystal's structure and ground state.", "In our tests on five chlorides and bromides, the gap in r²SCAN with a U was up to 1.5 eV too narrow. We have tested no fluoride, whose gap may be several eV too narrow.", "r²SCAN+U can choose the wrong magnetic order, or give one to a crystal that really has none."], "caution": "Some of these results are doubtful; see the notes after them.", "values": {"electron_mass_mₑ": "over 50", "electron_masses_by_direction_mₑ": {"along b": "over 50", "along a": "over 50", "along c": "over 50"}, "electron_density_of_states_mass_mₑ": 48, "effective_density_of_conduction_states_at_300_K_per_cm3": 8.3e+21, "distance_to_the_next_conduction_band_of_its_spin_eV": 0.01, "hole_mass_mₑ": "over 50", "hole_masses_by_direction_mₑ": {"along c": "over 50", "along a": "over 50", "along b": "over 50"}, "hole_density_of_states_mass_mₑ": 26, "effective_density_of_valence_states_at_300_K_per_cm3": 3.3e+21, "distance_to_the_next_valence_band_of_its_spin_eV": 0.16}, "structure": {"cell": {"a": 5.714, "b": 8.236, "c": 5.88}, "sites": [["Li", "2a", 0, 0, 0], ["Li", "8m", 0.25, 0.25, 0.2238], ["Fe", "2d", 0, 0, 0.5], ["F", "4i", 0, 0.2331, 0], ["F", "4j", 0, 0.2353, 0.5], ["F", "8o", 0.2273, 0, 0.258]], "relaxed_in": "r²SCAN+U (U = 2.5 eV on Fe)", "starting_structure": "a calculated one from the Materials Project"}, "ground_state": {"method": "r²SCAN+U", "program": "dft", "energy_above_hull_meV_per_atom": 47, "magnetic_order": "antiferromagnetic", "kind_of_order_is_decided_in_this_method": false}, "notes_on_the_results": {"notes": ["Electrons: 250 mₑ along b, 520 along a and 32000 along c, with a harmonic mean of 500. Their density-of-states mass, with all bands and valleys, is 47.7 mₑ. At the edge's own wavevector, the next band of its spin lies 0.01 eV higher. Among the states within 0.1 eV of the edge, that vertical distance is no smaller.", "Holes: 170 mₑ along c, 190 along a and 200 along b, with a harmonic mean of 190. Their density-of-states mass, with all bands and valleys, is 25.7 mₑ. At the edge's own wavevector, the next band of its spin lies 0.24 eV lower. Among the states within 0.1 eV of the edge, that vertical distance falls to about 0.16 eV.", "The magnetic cell is twice as large as the crystal's primitive cell. That folds the bands, so the next band can be the same one, brought from another wavevector.", "The remaining notes are on the crystal's structure and ground state.", "The magnetic order is undecided, since the lowest states are too close to rank with confidence.", "The gap depends on the order: in r²SCAN+U and on the same k-points, another state, with a net moment of 5.0 μB per formula unit, has a gap that is 0.16 eV narrower."], "on_the_method": {"known_error": "We have no test on magnets or on bands as narrow as its electrons' and holes', whose masses depend strongly on the functional and the U, and whose real carriers often hop as small polarons."}}, "run_times": {"this_property": ["r²SCAN+U single point with band energies, 4 runs (28 atoms, 150 k-points, spin-polarised): from 14 s (bands at 40 k-points) to 82 s (bands at 320 k-points) on 16 vCPUs, summing to 3.1 min.", "BoltzTraP2, band interpolation and Boltzmann transport (28 atoms, 10 bands, 60 irreducible k-points): 7 s on 4 vCPUs (AMD EPYC).", "Together these used 50 vCPU-minutes."]}}